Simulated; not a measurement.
{"formula": "KCuO2", "space_group": "Cmcm", "property": "Seebeck coefficient against doping and temperature", "of": {"carriers": "electrons"}, "method": {"name": "Boltzmann equation at a constant relaxation time, on HSE06's bands with spin–orbit coupling, as our own script fitted them to its levels and r²SCAN's", "program": "The DFT code and BoltzTraP2 26.3.1", "known_error": "In our only tests with gaps over 1 eV in r²SCAN, on three oxides and TiCoSb, whose gaps reach 2.2 eV, it fell short of all 14 measured coefficients, typically by a third."}, "notes": ["BoltzTraP2 interpolated the bands from 272 k-points that symmetry leaves distinct, and misses further points near the edges by about 1 meV.", "Each mass is that of one parabolic band with as many electrons and the same conductivity or Seebeck coefficient.", "While one sign of carrier conducts, the coefficient depends on how the relaxation time changes with energy, and not on its length. The second set of values has scattering in proportion to the density of states, which in doped crystals missed measurements by more, nearly always falling short, and sometimes had the wrong sign.", "Doping only moves the Fermi level in the static crystal's bands, which is crude at 10²¹ per cm³. Phonon drag and polarons are left out, and whether the crystal can be so doped or so heated isn't calculated.", "The remaining notes are on the crystal's structure and ground state.", "In our tests on oxides and fluorides of Cu or Ag that is beyond divalent, the gap in r²SCAN was typically 45 to 65% narrower than HSE06's, which may itself be too wide."], "caution": "Some of these results are doubtful; see the notes after them.", "values": {"net_doping_per_cm3": [1e+18, 1e+19, 1e+20, 1e+21], "seebeck_coefficient_microvolt_per_K": {"300 K": [-645, -447, -255, -107], "600 K": [-757, -558, -362, -183], "900 K": [-810, -612, -414, -223]}, "seebeck_coefficient_with_scattering_by_density_of_states_microvolt_per_K": {"300 K": [-580, -382, -192, -45], "600 K": [-681, -483, -288, -118], "900 K": [-751, -553, -357, -177]}, "seebeck_coefficient_by_axis_microvolt_per_K": {"a": {"300 K": [-628, -430, -236, -72], "600 K": [-704, -506, -308, -117], "900 K": [-741, -542, -344, -146]}, "b": {"300 K": [-631, -433, -240, -76], "600 K": [-708, -509, -312, -121], "900 K": [-744, -546, -348, -150]}, "c": {"300 K": [-650, -452, -260, -115], "600 K": [-767, -569, -373, -194], "900 K": [-820, -622, -424, -232]}}, "conductivity_over_relaxation_time_1e18_per_ohm_m_s": {"300 K": [0.021, 0.21, 2.0, 18], "600 K": [0.017, 0.17, 1.7, 16], "900 K": [0.015, 0.15, 1.5, 14]}, "conductivity_over_relaxation_time_by_axis_1e18_per_ohm_m_s": {"a": {"300 K": [0.0048, 0.048, 0.46, 3.3], "600 K": [0.0031, 0.031, 0.3, 2.3], "900 K": [0.002, 0.02, 0.19, 1.6]}, "b": {"300 K": [0.0093, 0.093, 0.9, 6.8], "600 K": [0.0062, 0.061, 0.6, 4.6], "900 K": [0.0041, 0.04, 0.4, 3.2]}, "c": {"300 K": [0.048, 0.48, 4.7, 43], "600 K": [0.043, 0.43, 4.2, 41], "900 K": [0.039, 0.39, 3.9, 38]}}, "fermi_level_above_the_conduction_band_bottom_eV": {"300 K": [-0.13, -0.07, 0.0, 0.09], "600 K": [-0.32, -0.2, -0.08, 0.06], "900 K": [-0.54, -0.36, -0.18, 0.01]}, "conductivity_mass_in_electron_masses": {"300 K": [1.4, 1.4, 1.4, 1.6], "600 K": [1.6, 1.6, 1.6, 1.8], "900 K": [1.9, 1.9, 1.9, 2.0]}, "seebeck_mass_in_electron_masses": {"300 K": [3.2, 3.2, 3.3, 3.9], "600 K": [3.8, 3.8, 3.9, 4.1], "900 K": [3.9, 3.9, 3.9, 3.9]}, "highest_power_factor_over_relaxation_time_1e10_W_per_m_K2_s": {"300 K": 20, "600 K": 53, "900 K": 70}, "doping_at_that_power_factor_per_cm3": {"300 K": 1e+21, "600 K": 1e+21, "900 K": 1e+21}, "seebeck_coefficient_at_that_power_factor_microvolt_per_K": {"300 K": -107, "600 K": -183, "900 K": -223}, "gap_of_these_bands_eV": 2.97}, "structure": {"cell": {"a": 4.419, "b": 11.592, "c": 5.393}, "sites": [["K", "4c", 0, 0.1981, 0.25], ["Cu", "4c", 0, 0.4977, 0.25], ["O", "8f", 0, 0.3949, -0.0044]], "relaxed_in": "r²SCAN", "starting_structure": "a measured one from the Crystallography Open Database"}, "ground_state": {"method": "r²SCAN", "program": "dft", "energy_above_hull_meV_per_atom": 0, "magnetic_order": "none"}, "notes_on_the_results": {"notes": ["The bands are r²SCAN's, corrected by a fit to HSE06's own levels at 71 k-points. Near the edges the fit misses a point that is left out of it by about 18 meV, on average.", "The bands have a gap of 2.97 eV, against a gap of 1.27 eV in r²SCAN with spin–orbit coupling.", "Within 0.3 eV of their bottom, the conduction bands have minima at the zone-boundary point k = (0, 1, 0.5) (one valley, shared by 2 bands). Here k is in the reciprocal axes of the conventional cell. Valleys with a barrier of under 15 meV between them count as one.", "The values without an axis are for grains of all orientations side by side. It can conduct under 5% as well along a as it does at best, so the coefficient there is of little use.", "The highest power factor is sought among the dopings of 10¹⁷ to 10²¹ per cm³ that give the coefficient the carriers' own sign, and leave the Fermi level within 0.5 eV of the gap. At 300, 600 and 900 K it is still rising at one of those limits.", "The remaining notes are on the crystal's structure and ground state.", "Learned potentials relaxed some other structures of this formula and put them higher, and DFT didn't calculate them, so one may still be lower."]}, "run_times": {"this_property": ["r²SCAN+SOC single point with band energies, 4 runs (8 atoms, 72 k-points): from 11 s (bands at 44 k-points) to 19 s (bands at 99 k-points) on 16 vCPUs (AMD EPYC), summing to 58 s.", "r²SCAN+SOC single point with band energies, 2 runs (8 atoms, 72 k-points): 14 s (bands at 12 k-points) and 15 s (bands at 6 k-points) on 4 vCPUs (AMD EPYC).", "Gaussian-process model of a hybrid's correction to the bands, 4 runs: 1 to 2 s each on 4 vCPUs (Intel Xeon), summing to 7 s.", "HSE06+SOC single point with band energies, 3 runs (8 atoms, 36 k-points, light settings): from 36 s to 57 s (both of those: bands at 18 k-points) on 16 vCPUs (AMD EPYC), summing to 2.2 min.", "BoltzTraP2, band interpolation and Boltzmann transport (8 atoms, 9 bands, 272 irreducible k-points): 6 s on 4 vCPUs (Intel Xeon).", "BoltzTraP2, band interpolation and search for valleys (8 atoms, 9 bands, 272 irreducible k-points): 3 s on 4 vCPUs (Intel Xeon).", "Together these used 54 vCPU-minutes."]}}